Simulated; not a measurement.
{"formula": "La4PdN", "space_group": "C2/c", "property": "relaxed structure and formation energy", "method": {"name": "r²SCAN", "program": "dft", "known_error": "On alloys and other crystals with few anions or none in our tests, it missed measured formation enthalpies by 0.05 eV per atom and volumes by 1.5% on average. Its competing phases and elements may have used any of our builds. Put on one zero, their energies agreed within 0.13 meV per atom in nine of ten, but about one magnetic run in fifty ended in another state."}, "notes": ["A learned potential took the relaxation's first steps, and DFT finished it. No distortion of lower symmetry was looked for, except any that an order of spins or orbitals brings, so the crystal may be unstable against one.", "The hull is built from a list of measured and predicted phases of these elements, in the same method. Most of those were relaxed by a learned potential and then loosely by DFT, which in a few left the potential's cell as it was.", "In our tests the cohesive energies of 22 transition metals missed by 0.4 eV per atom on average, and a compound carries its elements' errors in proportion.", "The states at the Fermi level are averaged over about 0.1 eV.", "A label such as La1 counts that element's sites, in the structure's order.", "The formation energy is relative to double hcp La, fcc Pd (ferromagnetic in r²SCAN, unlike the real metal; the moments lower that metal by about 10 meV per Pd atom) and N₂ molecules.", "Our list of phases has no other structure of this formula, so none was compared."], "caution": "Some of these results are doubtful; see the notes after them.", "structure": {"cell": {"a": 8.125, "b": 14.691, "c": 6.507, "beta": 121.35}, "sites": [["La", "8f", 0.1447, 0.1985, 0.1442], ["La", "8f", 0.2316, 0.0468, 0.6941], ["Pd", "4e", 0, 0.6117, 0.25], ["N", "4e", 0, 0.0698, 0.25]], "relaxed_in": "r²SCAN", "before_relaxation": {"source": "a calculated one from the Alexandria database", "space_group": "C2/c", "cell": {"a": 8.31, "b": 14.713, "c": 6.479, "beta": 122.77}, "sites": [["La", "8f", 0.1397, 0.1978, 0.1442], ["La", "8f", 0.2312, 0.0465, 0.7037], ["Pd", "4e", 0, 0.6172, 0.25], ["N", "4e", 0, 0.0686, 0.25]]}}, "values": {"formation_energy_eV_per_atom": -0.713, "energy_above_hull_meV_per_atom": 103, "cohesive_energy_eV_per_atom": 4.81, "band_gap_eV": 0.0, "states_at_fermi_level_per_eV_per_atom": 1.01, "unenhanced_sommerfeld_coefficient_mJ_per_K2_per_mol_of_atoms": 2.37, "density_g_per_cm3": 6.77, "volume_Å3_per_atom": 27.64, "magnetic_order": "none", "kind_of_order_is_decided_in_this_method": false, "list_of_orders": [{"order": "parallel spins", "energy_meV_per_magnetic_atom": 0}, {"order": "no moments", "energy_meV_per_magnetic_atom": 3.9}], "dimensions_of_bonding": 3, "is_polar": false, "nearest_neighbours_Å": {"La–N": 2.5, "La–Pd": 2.89}, "neighbours": {"La1": "1 N at 2.50 Å, 2 Pd at 2.89 and 3.55 Å and 9 La at 3.28 to 4.02 Å", "La2": "2 N at 2.52 and 2.71 Å (95° apart), 2 Pd at 3.08 and 3.25 Å and 9 La at 3.49 to 4.03 Å", "Pd": "8 La at 2.89 to 3.55 Å", "N": "6 La (2 at 2.50, 2 at 2.52 and 2 at 2.71 Å) [NLa₆ octahedron, angles 82 to 104°]"}, "lowest_mixture_of_other_formulas": [{"formula": "La7Pd3", "space_group": "P6_3mc", "share_of_atoms": 0.556, "formation_energy_eV_per_atom": -0.534, "structure_is_from": "the Materials Project"}, {"formula": "La4N3", "space_group": "R-3m", "share_of_atoms": 0.389, "formation_energy_eV_per_atom": -1.336, "structure_is_from": "OQMD"}, {"formula": "La", "share_of_atoms": 0.056}], "energy_above_that_mixture_meV_per_atom": 103}, "notes_on_the_results": {"notes": ["The magnetic order is undecided, since the lowest states are too close to rank with confidence. One of them has a net moment of 0.7 μB per formula unit, and the values are for another.", "This is the lowest state found from nine collinear starts. The list's distances and energies, per magnetic atom, are from rougher runs with fewer k-points, on the structure relaxed from parallel spins. With the two compared states relaxed and with the full k-points, this state lies 0.8 meV per magnetic atom below parallel spins. The atoms that count as magnetic here are half of the La."]}, "run_times": {"relaxation_and_ground_state": ["The learned potential PET-MAD, first guess at the structure, which DFT may not use (12 atoms): 11 s on 4 vCPUs (Intel Xeon).", "r²SCAN single point, 2 runs (12 atoms): 30 s (105 k-points, light settings) and 2.7 min (36 k-points, spin-polarised) on 4 vCPUs (Intel Xeon).", "r²SCAN single point, 18 runs: from 14 s (12 atoms, 288 k-points) to 85 s (24 atoms, 64 k-points, spin-polarised, light settings) on 16 vCPUs, summing to 13 min.", "r²SCAN relaxation, 2 runs (12 atoms): 55 s (288 k-points, 9 steps) and 78 s (128 k-points, spin-polarised, 7 steps) on 16 vCPUs (AMD EPYC).", "r²SCAN single point with band energies (12 atoms, 150 k-points, bands at 222 k-points): 22 s on 16 vCPUs (AMD EPYC).", "Together these used 4.3 vCPU-hours."]}}